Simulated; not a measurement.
{"formula": "Ca2Ag5Al4", "space_group": "Fmmm", "property": "optical response and colour of a metal", "method": {"name": "r²SCAN", "program": "dft", "known_error": "In our tests on 21 metals, its reflectance near 633 nm missed the measured one by 4 percentage points in the median, but by 19 to 28 in copper, TiN and AuAl₂, and in an earlier test by 38 in VN."}, "notes": ["The spectrum is that of independent particles, without local fields or spin–orbit coupling. The free electrons' damping isn't calculated, but taken as 0.1 eV. The transitions between bands are smeared by 0.1 eV, and their lifetimes, which would smooth peaks and dips, are left out.", "A reflectance is a flat surface's at normal incidence, and the colour is that of its mirror reflection in daylight. They and ε are means over polarisations. The film is free-standing and has that mean ε, and the sunlight is AM1.5G. The sphere is far smaller than the wavelength, and a value for a range is a mean over photon energy.", "r²SCAN puts the filled d bands of Ag too high, so any transitions from them begin too low, in a true metal by some tenths of an eV.", "The lowest plasmon is taken as the first energy at which ε₁ rises through zero with an ε₂ under 2, or under 5 if that zero is sharp. The strongest peak of energy loss can lie far higher. Over 8 eV ε₁ often grazes zero, so the plasmon can be many eV wide, and another zero could have counted. Its energy hasn't been tested against measurement."], "values": {"unscreened_plasma_energy_of_free_electrons_eV": 4.2, "least_unscreened_plasma_energy_over_polarisations_eV": 3.98, "polarisation_of_plasmon_and_onset": "along b", "lowest_plasmon_eV": 9.3, "interband_onset_eV": null, "reflectance_percent": {"450 nm": 53, "550 nm": 61, "633 nm": 64, "650 nm": 66}, "permittivity_at_633_nm": {"ε1": -9.1, "ε2": 12}, "interband_ε2": {"0.5 eV": 104, "0.75 eV": 64, "1 eV": 40, "1.25 eV": 27, "1.5 eV": 20, "2 eV": 12, "3 eV": 8.3, "5 eV": 4.2}, "plasmonic_quality_−ε1/ε2_at_633_nm": 0.75, "colour_CIELAB": {"L*": 83, "a*": -3, "b*": 7, "C*": 8}, "sunlight_absorbed_by_an_opaque_piece_percent": 32, "daylight_through_a_10_nm_film_percent": 32, "width_of_hyperbolic_range_eV": 0.0, "absorption_of_a_small_sphere_in_water_um2_per_um3": {"400 to 700 nm": 25, "700 to 1350 nm": 4.5}, "mean_interband_ε2_from_800_to_2500_nm": 47}, "structure": {"cell": {"a": 5.785, "b": 9.635, "c": 16.382}, "sites": [["Ca", "8i", 0, 0, 0.3562], ["Ag", "4a", 0, 0, 0], ["Ag", "8e", 0.25, 0.25, 0], ["Ag", "8f", 0.25, 0.25, 0.25], ["Al", "16m", 0, 0.1525, 0.13]], "relaxed_in": "r²SCAN", "starting_structure": "a calculated one from the Alexandria database"}, "ground_state": {"method": "r²SCAN", "program": "dft", "energy_above_hull_meV_per_atom": 89, "magnetic_order": "none"}, "notes_on_the_results": {"notes": ["The free electrons' plasma energy is 4.20 eV (4.0 along a, 4.6 along b and 4.0 along c). The plasmon is given for light polarised along b, where the crystal conducts best. With the transitions between bands, the lowest plasmon lies at 9.30 eV, where that polarisation's ε₁ rises through zero and ε₂, with the free electrons' part, is 1.5.", "For light polarised along b, the ε₂ of the transitions between bands is already over 1 at 0.3 eV, the lowest energy that is looked at, so no onset is given. A clear window, in which it stays under 1 just above the plasmon, is looked for only where the plasmon lies under 5 eV.", "At 633 nm, by axis, ε is −5.4 + 15i along a, −7.4 + 9.4i along b and −15 + 12i along c. Depending on the polarisation, it reflects 57% along a, 62% along b and 74% along c, a contrast of 17 points.", "The absorption of a small sphere of it in water has no strong, clear peak between 0.5 and 5 eV, but rises to 115 μm² per μm³ by 5 eV. The sphere's plasmon needs ε₁ near −3.5 and a small ε₂.", "From 0.41 eV to 0.49 eV, ε₁ is negative for one polarisation and positive for another. But to count as hyperbolic it has to be larger in size than ε₂ in both, and no such range is 0.05 eV wide. Within that stretch it comes nearest at 0.44 eV, where ε is −40 + 89i along a, −130 + 135i along b and 6.0 + 159i along c."]}, "run_times": {"this_property": ["r²SCAN single point with independent-particle optics (11 atoms, 288 k-points, 144-point k-mesh for the optics, 141 bands, k·p interpolation between the k-points): 3.9 min on 4 vCPUs (Intel Xeon)."]}}